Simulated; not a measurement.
{"formula": "HIO3", "space_group": "P2_12_12_1", "property": "relaxed structure and formation energy", "method": {"name": "r²SCAN+rVV10", "program": "our DFT code", "known_error": "On molecular and organic crystals with hydrogen in our tests, none with a Hubbard U, it put 14 formation energies 0.1 eV per atom below their measured enthalpies, and made volumes 5% too small, on average. Its competing phases and elements may have used any of our builds. Put on one zero, their energies agreed within 0.13 meV per atom in nine of ten, but about one magnetic run in fifty ended in another state."}, "notes": ["A learned potential took the relaxation's first steps, and DFT finished it. No distortion of lower symmetry was looked for, except any that an order of spins or orbitals brings, so the crystal may be unstable against one.", "The values with spin–orbit coupling rest on a further run, with no atom moved. All the others leave it out. In our tests on six compounds, our DFT code and VASP differed by 0.01 eV per atom on average in the coupling's effect on the formation energy.", "The hull is built from a list of measured and predicted phases of these elements, in the same method. Most of those were relaxed by a learned potential and then loosely by DFT, which in a few left the potential's cell as it was.", "The formation energy leaves out zero-point energy, which matters with so much hydrogen.", "A label such as O1 counts that element's sites, in the structure's order.", "The gap in r²SCAN+rVV10 is typically 20 to 30% too narrow, by our tests.", "With spin–orbit coupling a gap in r²SCAN+rVV10 is usually too narrow, so it needn't be nearer the real one than the gap without."], "structure": {"cell": {"a": 5.449, "b": 5.782, "c": 7.587}, "sites": [["H", "4a", 0.2411, 0.1755, 0.3678], ["I", "4a", 0.2102, 0.5916, 0.338], ["O", "4a", 0.0724, 0.9748, 0.2566], ["O", "4a", 0.1, 0.6657, 0.5538], ["O", "4a", 0.16, 0.6968, 0.9203]], "relaxed_in": "r²SCAN+rVV10", "before_relaxation": {"source": "a measured one, of the deuterated compound, from the Crystallography Open Database", "space_group": "P2_12_12_1", "cell": {"a": 5.541, "b": 5.875, "c": 7.736}, "sites": [["H", "4a", 0.2361, 0.1825, 0.3651], ["I", "4a", 0.2042, 0.5902, 0.3426], ["O", "4a", 0.0686, 0.9766, 0.2565], ["O", "4a", 0.0997, 0.6599, 0.5534], ["O", "4a", 0.1615, 0.6927, 0.9166]]}}, "values": {"formation_energy_eV_per_atom": -0.532, "energy_above_hull_meV_per_atom": 0, "cohesive_energy_eV_per_atom": 3.0, "band_gap_eV": 3.59, "gap_is_direct": false, "least_direct_gap_eV": 3.66, "density_g_per_cm3": 4.89, "volume_Å3_per_atom": 11.95, "magnetic_order": "none", "formation_energy_with_spin_orbit_eV_per_atom": -0.519, "band_gap_with_spin_orbit_eV": 3.4, "least_direct_gap_with_spin_orbit_eV": 3.48, "dimensions_of_bonding": 1, "is_polar": false, "nearest_neighbours_Å": {"H–O": 1.0, "I–O": 1.8}, "neighbours": {"H": "1 O at 1.00 Å, facing 1 O at 1.70 Å (O–H···O 174°)", "I": "4 O (3 at 1.80 to 1.92 and 1 at 2.42 Å) [IO₃ trigonal pyramid]", "O1": "1 H at 1.70 Å (bonded to another atom) and 2 I at 1.83 and 2.42 Å (I–O–I 134°)", "O2": "1 I at 1.80 Å", "O3": "1 H at 1.00 Å and 1 I at 1.92 Å"}, "lowest_mixture_of_other_formulas": [{"formula": "HI3O8", "space_group": "P2_1/c", "share_of_atoms": 0.8, "formation_energy_eV_per_atom": -0.397, "structure_is_from": "the Materials Project"}, {"formula": "H2O", "space_group": "R-3", "share_of_atoms": 0.2, "formation_energy_eV_per_atom": -1.067, "structure_is_from": "the Materials Project"}], "energy_above_that_mixture_meV_per_atom": -1}, "measured": ["Measured at an unlisted temperature: a = 5.541 Å, b = 5.875 Å and c = 7.736 Å (Ståhl and Szafranski, Acta Crystallographica C, 1992; COD 2000583). That crystal had deuterium in place of hydrogen. The relaxed volume is 5.1% smaller. In the measured cell, the relaxed fractional coordinates put every atom within 0.06 Å of its measured place.", "Measured: density 4.629 g/cm³ (273 K).", "Measured: density 4.63 g/cm³ (single crystal, 293 K, ultrasonic velocity).", "Measured: formation enthalpy -230.1 kJ/mol (single crystal, 298 K).", "Measured: formation enthalpy -56.77 kcal/mol, or -0.4924 eV/atom (298 K).", "Measured: volume 12.59 Å³/atom (diffraction).", "Measured: volume 12.63 Å³/atom (diffraction).", "Measured: volume 12.29 Å³/atom (diffraction)."], "notes_on_the_results": {"notes": ["Its volume ends 5% smaller than in the measured structure from which it began. The calculation leaves out thermal and zero-point expansion.", "Through its 4 O, I shares corners with 2 I (I–O–I 134°).", "The strongest bonds, judged by their lengths, form chains, and the shortest contact between those is I–O at 2.67 Å.", "The formation energy is relative to H₂ molecules, solid I₂ and O₂ molecules.", "Another structure of this formula, one from the Materials Project in space group Pbca, made of separate HIO₃ molecules, lies 9 meV per atom above the crystal.", "The relaxed crystal is itself among the listed phases, one from the Materials Project, and the Materials Project or the COD lists a sample in its space group.", "No moments survive from a start with parallel spins.", "The band gap is indirect, from a point near k = (0.23, 0, 0) to Γ. At their nearest, the two edges' k-points lie 0.26 Å⁻¹ apart. The least direct gap lies at a point near k = (0.11, 0, 0). Here k is in the reciprocal axes of the conventional cell."]}, "run_times": {"relaxation_and_ground_state": ["Our DFT code, r²SCAN+rVV10 single point, 2 runs (20 atoms): 7 s (24 k-points) and 32 s (36 k-points, spin-polarised) on 4 vCPUs.", "Our DFT code, r²SCAN+rVV10 relaxation, 2 runs (20 atoms): 30 s (160 k-points, 2 steps) and 49 s (36 k-points, 14 steps) on 4 vCPUs (Intel Xeon).", "Our DFT code, r²SCAN+rVV10 single point with band energies (20 atoms, 36 k-points, bands at 73 k-points): 12 s on 16 vCPUs (AMD EPYC).", "Our DFT code, r²SCAN+rVV10 single point with band energies, 2 runs (20 atoms, 36 k-points): 12 s (bands at 7 k-points) and 21 s (bands at 18 k-points) on 4 vCPUs (AMD EPYC).", "Our DFT code, r²SCAN+rVV10+SOC single point with band energies, 2 runs (20 atoms, 24 k-points): 16 s (bands at 15 k-points) and 23 s (with a search for the band edges over many further k-points) on 16 vCPUs (AMD EPYC).", "Together these used 24 vCPU-minutes."]}}